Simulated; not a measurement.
{"formula": "Sc2Cr4Fe3C3", "space_group": "C2/c", "property": "electric field gradients and quadrupole couplings", "method": {"name": "r²SCAN", "program": "dft", "known_error": "In our tests on 74 crystals, none a known magnet or with a U, 83 quadrupole couplings lay typically 10% from the measured ones, but small ones can be far off, and in four salts with nearly degenerate d orbitals Fe's Mössbauer splittings were mostly 1.6 to 3 times too large."}, "notes": ["The gradients are for atoms at rest. Vzz is the tensor's principal value of largest size. A coupling is the size of eQVzz/h, for the isotope's tabulated quadrupole moment Q (Stone, IAEA, INDC(NDS)-0833, 2021). A site's number counts its element's sites in the structure's order.", "The remaining notes are on the crystal's structure and ground state.", "r²SCAN puts the magnetic metals Cr, Fe and Co too low in energy beside many of their compounds, so one that has been made can seem unstable, most of all where that element is among its competing phases.", "r²SCAN can give a metal moments that are too large, or that the real one lacks, and can choose the wrong order."], "caution": "Some of these results are doubtful; see the notes after them.", "values": {"sites": {"Sc": {"Vzz_1e21_V_per_m2": 1.54, "asymmetry": 0.66, "isotope": "45Sc", "quadrupole_coupling_size_MHz": 8.2, "highest_NQR_line_MHz": 1.68}, "Cr1": {"Vzz_1e21_V_per_m2": -1.62, "asymmetry": 0.72, "isotope": "53Cr", "quadrupole_coupling_size_MHz": 5.87, "highest_NQR_line_MHz": 3.18}, "Cr2": {"Vzz_1e21_V_per_m2": -1.62, "asymmetry": 0.76, "isotope": "53Cr", "quadrupole_coupling_size_MHz": 5.87, "highest_NQR_line_MHz": 3.21}, "Fe1": {"Vzz_1e21_V_per_m2": 3.61, "asymmetry": 0.88}, "Fe2": {"Vzz_1e21_V_per_m2": -4.08, "asymmetry": 0.96}, "C1": {"Vzz_1e21_V_per_m2": 1.24, "asymmetry": 0.31}, "C2": {"Vzz_1e21_V_per_m2": -0.99, "asymmetry": 0.36}}}, "structure": {"cell": {"a": 8.767, "b": 5.075, "c": 13.01, "beta": 103.57}, "sites": [["Sc", "8f", 0.0393, 0.0814, 0.8788], ["Cr", "8f", 0.1092, 0.4037, 0.0777], ["Cr", "8f", 0.2296, 0.4219, 0.4222], ["Fe", "4e", 0, 0.4165, 0.25], ["Fe", "8f", 0.2489, 0.1618, 0.2504], ["C", "4c", 0.25, 0.25, 0], ["C", "8f", 0.0871, 0.2605, 0.5002]], "relaxed_in": "r²SCAN", "starting_structure": "a calculated one from the Open Quantum Materials Database"}, "ground_state": {"method": "r²SCAN", "program": "dft", "energy_above_hull_meV_per_atom": 109, "magnetic_order": "antiferromagnetic", "kind_of_order_is_decided_in_this_method": false}, "notes_on_the_results": {"notes": ["At Cr1, Cr2, Fe1, Fe2, C1 and C2, a coarser mesh of k-points may change the gradient by up to a quarter, or by 0.04 × 10²¹ V/m² where it is small.", "The gradients are those of the magnetic state, whose order, uneven filling of the orbitals or slight distortion can give a site a gradient or an asymmetry that the structure's symmetry forbids. Where it makes a site's atoms differ, the largest is given. Vzz runs from −1.07 to +1.54 at Sc, from −1.62 to −1.33 at Cr1, from −1.62 to −1.16 at Cr2 and from −4.08 to +3.49 at Fe2. An NQR line leaves out the hyperfine field of that order, which would split it.", "Where the asymmetry is near 1, Vzz's sign and axis say little.", "The remaining notes are on the crystal's structure and ground state.", "The magnetic order is undecided, since the lowest states are too close to rank with confidence.", "In its magnetic order, a distortion shifts atoms by up to 0.02 Å, which is averaged out in the structure that is given."]}, "run_times": {"this_property": ["r²SCAN single point with electric field gradients, 2 runs (24 atoms, spin-polarised): 8.1 min (300 k-points) and 22 min (672 k-points) on 16 vCPUs (AMD EPYC)."]}}